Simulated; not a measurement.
{"formula": "IrBiSb", "space_group": "P2_1/c", "property": "Mössbauer parameters", "of": {"nucleus": "193Ir"}, "method": {"name": "r²SCAN", "program": "dft", "known_error": "These runs use's own PAW data, which differ from the ground state's."}, "notes": ["Spin–orbit coupling is left out, which can move the gradients at and beside Ir, Bi and Sb. In our tests it moved some heavy elements' by next to nothing, and Bi's in Bi₂Se₃ by over half.", "The remaining notes are on the crystal's structure and ground state.", "Without spin–orbit coupling, the gap in r²SCAN of a compound of Pb, Bi or Po can be far wider than the real one, as it is in PbTe and Bi₂Te₃."], "values": {"sites": {"Ir": {"isomer_shift_mm_per_s": -0.61, "quadrupole_splitting_mm_per_s": 1.88, "Vzz_1e21_V_per_m2": 11.8, "asymmetry": 0.47, "Vzz_axis": "at 57° to its shortest bond (to Sb)"}}}, "structure": {"cell": {"a": 6.804, "b": 6.716, "c": 6.877, "beta": 114.97}, "sites": [["Ir", "4e", 0.2182, 0.0074, 0.2076], ["Bi", "4e", 0.351, 0.6362, 0.1263], ["Sb", "4e", 0.1524, 0.1391, 0.8278]], "relaxed_in": "r²SCAN", "starting_structure": "a calculated one, made by putting other elements into a structure from the Materials Project or the Crystallography Open Database and relaxing it with the learned potential PET-OMat"}, "ground_state": {"method": "r²SCAN", "program": "dft", "energy_above_hull_meV_per_atom": 0, "magnetic_order": "none"}, "notes_on_the_results": {"notes": ["The parameters are for atoms at rest. Velocities are for the γ ray of 73 keV. The splitting has the sign of eQVzz, for the ground level's tabulated quadrupole moment Q of +751 mb (Stone, IAEA, INDC(NDS)-0833, 2021).", "By Löwdin's projections in the DFT code, Ir's d orbitals hold 8.17 electrons, and dxy + dx²−y² − (dxz + dyz)/2 − dz² is +0.03, with z along the axis of Vzz. These counts move charge from anions to cations, so they compare only between sites with like neighbours, and to about 0.03 electron. A positive imbalance makes Vzz more positive, but uneven p orbitals, which aren't counted, often outweigh it.", "The isomer shift is against Ir metal, from the density at the nucleus by a straight line that is fitted to the measured shifts of 7 sites. So few sites make the known error itself unsure, and five of them are complex ions, which we calculated in salts of our own choice."]}, "run_times": {"this_property": ["r²SCAN single point with electric field gradients (12 atoms, 300 k-points): 99 s on 4 vCPUs (Intel Xeon).", "r²SCAN single point (12 atoms, 300 k-points): 22 s on 16 vCPUs (AMD EPYC).", "Together these used 12 vCPU-minutes."]}}